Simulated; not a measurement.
{"formula": "Ca3ZnSc3S8", "space_group": "R-3m", "property": "relaxed structure and formation energy", "method": {"name": "r²SCAN", "program": "dft", "known_error": "On compounds other than oxides and halides in our tests, it missed measured formation enthalpies by 0.06 eV per atom and volumes by 1.6% on average. Its competing phases and elements may have used any of our builds. Put on one zero, their energies agreed within 0.13 meV per atom in nine of ten, but about one magnetic run in fifty ended in another state."}, "notes": ["A learned potential took the relaxation's first steps, and DFT finished it. No distortion of lower symmetry was looked for, except any that an order of spins or orbitals brings, so the crystal may be unstable against one.", "The hull is built from a list of measured and predicted phases of these elements, in the same method. Most of those were relaxed by a learned potential and then loosely by DFT, which in a few left the potential's cell as it was.", "In our tests the cohesive energies of 22 transition metals missed by 0.4 eV per atom on average, and a compound carries its elements' errors in proportion.", "The states at the Fermi level are averaged over about 0.1 eV.", "A label such as S1 counts that element's sites, in the structure's order.", "Our list of phases has no other structure of this formula, so none was compared."], "values": {"formation_energy_eV_per_atom": -2.056, "energy_above_hull_meV_per_atom": 95, "cohesive_energy_eV_per_atom": 4.95, "band_gap_eV": 0.0, "states_at_fermi_level_per_eV_per_atom": 0.23, "unenhanced_sommerfeld_coefficient_mJ_per_K2_per_mol_of_atoms": 0.55, "density_g_per_cm3": 3.05, "volume_Å3_per_atom": 20.93, "magnetic_order": "none", "dimensions_of_bonding": 3, "is_polar": false, "nearest_neighbours_Å": {"Zn–S": 2.59, "Sc–S": 2.6, "Ca–S": 2.78}, "neighbours": {"Ca": "6 S (2 at 2.78 and 4 at 2.80 Å) [CaS₆ octahedron, angles 84 to 96°]", "Zn": "6 S at 2.59 Å [ZnS₆ octahedron]", "Sc": "6 S (4 at 2.60 and 2 at 2.62 Å) [ScS₆ octahedron, angles 87 to 93°]", "S1": "3 Sc at 2.62 Å and 3 Ca at 2.78 Å", "S2": "1 Zn at 2.59 Å, 2 Sc at 2.60 Å and 2 Ca at 2.80 Å"}, "shortest_distances_of_other_pairs_Å": {"Ca–Ca": 3.77, "Zn–Sc": 3.77, "Sc–Sc": 3.77, "Ca–Zn": 3.87, "Ca–Sc": 3.87}, "lowest_mixture_of_other_formulas": [{"formula": "CaSc2S4", "space_group": "Pnma", "share_of_atoms": 0.7, "formation_energy_eV_per_atom": -2.277, "structure_is_from": "the Materials Project"}, {"formula": "CaS", "space_group": "Fm-3m", "share_of_atoms": 0.2, "formation_energy_eV_per_atom": -2.461, "structure_is_from": "the Materials Project"}, {"formula": "ZnS", "space_group": "F-43m", "share_of_atoms": 0.067, "formation_energy_eV_per_atom": -0.982, "structure_is_from": "the Materials Project"}, {"formula": "Zn", "share_of_atoms": 0.033}], "energy_above_that_mixture_meV_per_atom": 95}, "structure": {"cell": {"a": 7.531, "c": 19.174}, "sites": [["Ca", "9d", 0.5, 0, 0.5], ["Zn", "3a", 0, 0, 0], ["Sc", "9e", 0.5, 0, 0], ["S", "6c", 0, 0, 0.2566], ["S", "18h", 0.1658, 0.8342, 0.0742]], "relaxed_in": "r²SCAN", "before_relaxation": {"source": "a calculated one from the Alexandria database", "space_group": "R-3m", "cell": {"a": 7.553, "c": 19.249}, "sites": [["Ca", "9d", 0.5, 0, 0.5], ["Zn", "3a", 0, 0, 0], ["Sc", "9e", 0.5, 0, 0], ["S", "6c", 0, 0, 0.2566], ["S", "18h", 0.1664, 0.8336, 0.0743]]}}, "notes_on_the_results": {"notes": ["Through its 6 S, Ca shares edges with 4 Ca, 2 Zn and 4 Sc, and corners with 6 Sc. Through its 6 S, Zn shares edges with 6 Ca and 6 Sc. Through its 6 S, Sc shares edges with 4 Ca, 2 Zn and 4 Sc, and corners with 6 Ca.", "The formation energy is relative to fcc Ca, hcp Zn, hcp Sc (ferromagnetic in r²SCAN, unlike the real metal; the moments lower that metal by about 40 meV per Sc atom) and orthorhombic S₈.", "No lower state came from starting with parallel spins.", "Its Fermi level lies about 0.5 eV above a gap of about 1.3 eV, with 1 electron between them for every 15 atoms."]}, "run_times": {"relaxation_and_ground_state": ["The learned potential PET-MAD, first guess at the structure, which DFT may not use (15 atoms): 17 s on 4 vCPUs (AMD EPYC).", "r²SCAN single point, 4 runs (15 atoms): from 9 s (5×5×5 k-mesh, light settings) to 19 s (5×5×5 k-mesh, spin-polarised, light settings) on 4 vCPUs, summing to 54 s.", "r²SCAN single point (15 atoms, 7×7×7 k-mesh): 8 s on 16 vCPUs (Intel Xeon).", "r²SCAN relaxation (15 atoms, 5×5×5 k-mesh, 5 steps): 11 s on 16 vCPUs (AMD EPYC).", "r²SCAN single point with band energies (15 atoms, 162 k-points, bands at 101 k-points): 11 s on 16 vCPUs (AMD EPYC).", "Together these used 13 vCPU-minutes."]}}